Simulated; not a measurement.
{"property": "core-level binding energies and their shifts (XPS)", "surface": "bare Pt(111)", "species": "What this step leaves on the surface.", "step": "Dissociative adsorption, on bare Pt(111): W(CO)₆ dissociates at its bond to CO", "equation": "W(CO)₆ → W(CO)₅* + CO*", "notation": "A star marks what is bound to the surface. CO is carbonyl.", "molecules": ["W(CO)₆, hexacarbonyltungsten"], "structure_from": "r²SCAN+rVV10 in our DFT code relaxed it, after a search with a learned potential. In that functional the step's energy is -4.03 eV, where a negative one is downhill. That doesn't show that the step occurs, and the product may have lower forms.", "series": ["Core levels after a step on several surfaces: W(CO)₆ dissociates at its bond to CO, changing the surface", "Core levels after a step on bare Pt(111): M(CO)₆ dissociates at its bond to CO, changing the central atom M", "Core levels after a step on bare Pt(111): WL₆ dissociates at its bond to L, changing the ligand L", "Core levels after a step on bare Pt(111): W(CO)₆ loses one CO after another, the first as it arrives from the gas, changing the number of ligands already lost"], "slab": "The slab was cut from the bulk crystal, with 4 atomic layers. The lowest 2 are held at the bulk's places. Here its cell has 64 Pt, W, 6 C and 6 O in all, on 1.07 nm², which makes 0.94 of the added species per nm².", "definition": "A binding energy is the energy that takes one electron out of that atom's core shell, with the other electrons relaxed and the nuclei held, as in the main line of an X-ray photoelectron spectrum (XPS). It counts from the Fermi level. For a shift from a gas, the clean face's work function is added. A shift is this line less the other, so that a positive one is a higher binding energy. Its initial-state part is the change in the depth of the shell's Kohn–Sham level without a hole, and its final-state part is the rest, which is negative where the hole is better screened. Satellites, multiplets and vibrations are left out.", "method": "Plane-wave PAW DFT in VASP 6.6.1, in r²SCAN, RPBE and PBEsol, all on that one structure, with a cutoff of 450 eV, real-space projectors, Gaussian smearing of 0.15 eV, a Γ-centred 3×3 mesh, and the Coulomb kernel cut off across the vacuum. The PAW files are Pt, W_sv_GW, C and O. Each energy is the difference of two self-consistent total energies, with and without the hole (ΔSCF). The hole is spherical and has no spin, and the rest of the core is frozen. The runs have no spin. The electron goes to the Fermi level. Our own classical correction, for a charge and its mirror image with the calculated dipole, takes out the repulsion of the hole's periodic images. Charges are Bader's, from critic2, and count the hole's own. They're only a rough guide to a shift, since a hole makes its atom's basin swell, and the border between two atoms of one element moves easily. So a species' gain of Bader electrons overstates what the hole draws from the slab, most of all where its atom is bonded to the surface. A bond here is a distance within about 0.4 Å of the sum of two covalent radii.", "scale": "The calculation gives only differences, so each functional is made to match one measured line of each element, which no shift depends on: W 4f7/2 at 31.4 eV from the Fermi level in tungsten (as given by the X-Ray Data Booklet); C 1s at 290.84 eV in CH4 gas (as given by Wang and Chong, 2025); O 1s at 539.9 eV in H2O gas (as given by Ozaki et al., 2016); Pt 4f7/2 at 71.07 eV from the Fermi level in platinum (as given by NIST Technical Note 1289).", "known_errors": "Our lab check was on faces of metals, clean and with atoms or small molecules. r²SCAN missed 19 measured shifts of the substrate's own top atoms by 0.07 eV on average, or 20% of their mean size (RPBE by 0.06 eV and PBEsol by 0.06 eV), and by 0.1 at most, and had the right sign in 15 of the 15 of 0.2 eV or more. It missed 34 binding energies by 0.20 eV on average, or 0.05% (RPBE by 0.26 eV and PBEsol by 0.27 eV), and by 0.7 at most. In a change of those from one species or surface to another it missed by 0.29 eV, or 23% of the changes' mean size. That met our own marks. It had no case like this one, with such a species on this sort of substrate, so these values' errors may be larger. A transition metal's own line in a compound is less sure: r²SCAN missed 6 measured shifts of Ti, Cr, Fe and Co between gases by 0.45 eV on average, or 18% (HSE06 by 0.30 eV). The scale of W is set in a metallic crystal, and carries over to other materials less well. On such scales r²SCAN's binding energies of gases were off from measurements by -0.1 to +0.1 eV for Sn, -1.2 to -0.3 eV for Ti, -1.1 to -0.3 eV for Cr, +0.3 to +0.4 eV for Fe and +0.2 to +0.9 eV for Co (at most 0.3%), and no other element was tested. A distance between such a line and another element's has that error too, and shifts between like compounds should be surer. On the molecules by which we chose the PAW files, r²SCAN's shifts differed on average from those of all-electron PySCF, whose whole core relaxes, by 0.07 eV for W (1%; 4 molecules; 0.03 eV in the final-state part alone), 0.05 eV for C (1%; 10 molecules; 0.03 eV in the final-state part alone), 0.03 eV for O (2%; 8 molecules; 0.05 eV in the final-state part alone) and 0.03 eV for Pt (2%; 3 molecules; 0.05 eV in the final-state part alone). In tests on Al, Cu or Ru, a line moved by 0.02 eV on average and 0.07 at most with the holes twice as far apart, at the same coverage (6 holes, in PBEsol); by 0.01 eV on average and 0.02 at most with a finer k-mesh (6 holes, in PBEsol); by 0.04 eV on average and 0.14 at most with a cutoff of 600 eV and exact projectors (6 holes, in r²SCAN). At the top of a tall species the holes' distance moved one by 0.11 eV. No thicker slab of a metal was tested. No shift of a surface species from a free molecule was checked against measurements, and such a one also has the error of the face's vacuum level. The lines are for this coverage, and include the field of the species in the other cells. In three PBEsol tests outside metals, a quarter of the coverage moved a line by 0.14 to 0.37 eV, or 14 to 27% of the species' change to the vacuum level. A line also depends on its structure: bonds 0.02 Å shorter moved one molecule's Hf 4f by 0.22 eV.", "doubts_on_the_structure": ["The program warned of the electronic state or energy of the lowest product (unconfirmed nonmagnetic state)."], "substrate": {"about": "Its own lines are of a hole in a supercell of 64 atoms of the bulk crystal, at the slab's calculated lattice. The scales' crystals have lattices of their own, so even a pure metal's line can differ a little from the one that sets its scale.", "binding_energy_eV": {"Pt 4f7/2": {"r²SCAN": 71.06, "RPBE": 71.06, "PBEsol": 71.06}}, "clean_face's_work_function_eV": {"r²SCAN": 5.79, "RPBE": 5.53, "PBEsol": 5.84}, "work_function_with_the_species_in_r²SCAN_eV": 5.92}, "lines": [{"line": "W 4f7/2", "atom": "W1", "which_is": "W in C5O5W, bonded to 5 C, and to 2 Pt of the surface", "atoms_like_it_with_itself": 1, "bond_lengths_ang": {"C": [2.04, 2.05, 2.08, 2.12, 2.14], "surface Pt": [2.6, 2.64]}, "height_over_the_clean_face's_outermost_heavy_atom_ang": 2.1, "binding_energy_eV": {"r²SCAN": 31.11, "RPBE": 31.11, "PBEsol": 31.07}, "in_r²SCAN": {"bader_charge_without_and_with_the_hole_e": [1.62, 1.23], "species'_gain_of_bader_electrons_with_the_hole": 1.04, "correction_for_the_hole's_images_already_included_eV": 0.0}}, {"line": "C 1s", "atom": "C2", "which_is": "C in CO, bonded to O, and to 3 Pt of the surface", "atoms_like_it_with_itself": 1, "bond_lengths_ang": {"O": [1.18], "surface Pt": [2.08, 2.09, 2.1]}, "height_over_the_clean_face's_outermost_heavy_atom_ang": 1.4, "binding_energy_eV": {"r²SCAN": 285.71, "RPBE": 285.66, "PBEsol": 285.84}, "in_r²SCAN": {"bader_charge_without_and_with_the_hole_e": [0.88, 0.14], "species'_gain_of_bader_electrons_with_the_hole": 1.2, "correction_for_the_hole's_images_already_included_eV": 0.0}}, {"line": "O 1s", "atom": "O3", "which_is": "O in CO, bonded to C", "atoms_like_it_with_itself": 1, "bond_lengths_ang": {"C": [1.18]}, "height_over_the_clean_face's_outermost_heavy_atom_ang": 2.6, "binding_energy_eV": {"r²SCAN": 530.29, "RPBE": 530.34, "PBEsol": 530.43}, "in_r²SCAN": {"bader_charge_without_and_with_the_hole_e": [-1.06, -0.7], "species'_gain_of_bader_electrons_with_the_hole": 0.9, "correction_for_the_hole's_images_already_included_eV": 0.0}}, {"line": "C 1s", "atom": "C4", "which_is": "C in C5O5W, bonded to O and W, and to Pt of the surface", "atoms_like_it_with_itself": 3, "bond_lengths_ang": {"O": [1.17], "W": [2.14], "surface Pt": [2.14]}, "height_over_the_clean_face's_outermost_heavy_atom_ang": 2.4, "binding_energy_eV": {"r²SCAN": 285.43, "RPBE": 285.33, "PBEsol": 285.53}, "in_r²SCAN": {"bader_charge_without_and_with_the_hole_e": [0.8, 0.16], "species'_gain_of_bader_electrons_with_the_hole": 0.99, "range_of_the_like_atoms'_initial-state_shifts_from_this_one_eV": [-0.03, 0.17], "correction_for_the_hole's_images_already_included_eV": 0.0}}, {"line": "C 1s", "atom": "C5", "which_is": "C in C5O5W, bonded to O and W", "atoms_like_it_with_itself": 1, "bond_lengths_ang": {"O": [1.14], "W": [2.05]}, "height_over_the_clean_face's_outermost_heavy_atom_ang": 2.7, "binding_energy_eV": {"r²SCAN": 285.62, "RPBE": 285.46, "PBEsol": 285.66}, "in_r²SCAN": {"bader_charge_without_and_with_the_hole_e": [0.88, 0.23], "species'_gain_of_bader_electrons_with_the_hole": 0.93, "correction_for_the_hole's_images_already_included_eV": 0.0}}, {"line": "C 1s", "atom": "C6", "which_is": "C in C5O5W, bonded to O and W", "atoms_like_it_with_itself": 1, "bond_lengths_ang": {"O": [1.13], "W": [2.04]}, "height_over_the_clean_face's_outermost_heavy_atom_ang": 4.1, "doubt": "The hole draws much of an electron from the slab, although it lies over 4 Å above the surface. That state may be weak in a spectrum, whose main line would then lie higher.", "binding_energy_eV": {"r²SCAN": 285.96, "RPBE": 285.77, "PBEsol": 285.98}, "in_r²SCAN": {"bader_charge_without_and_with_the_hole_e": [0.98, 0.31], "species'_gain_of_bader_electrons_with_the_hole": 0.96, "correction_for_the_hole's_images_already_included_eV": 0.0}}, {"line": "O 1s", "atom": "O7", "which_is": "O in C5O5W, bonded to C", "atoms_like_it_with_itself": 4, "bond_lengths_ang": {"C": [1.16]}, "height_over_the_clean_face's_outermost_heavy_atom_ang": 3.1, "binding_energy_eV": {"r²SCAN": 530.94, "RPBE": 530.95, "PBEsol": 531.03}, "in_r²SCAN": {"bader_charge_without_and_with_the_hole_e": [-1.11, -0.72], "species'_gain_of_bader_electrons_with_the_hole": 0.85, "range_of_the_like_atoms'_initial-state_shifts_from_this_one_eV": [-0.03, 0.8], "correction_for_the_hole's_images_already_included_eV": -0.01}}, {"line": "O 1s", "atom": "O8", "which_is": "O in C5O5W, bonded to C", "atoms_like_it_with_itself": 1, "bond_lengths_ang": {"C": [1.13]}, "height_over_the_clean_face's_outermost_heavy_atom_ang": 5.2, "doubt": "The hole draws much of an electron from the slab, although it lies over 4 Å above the surface. That state may be weak in a spectrum, whose main line would then lie higher.", "binding_energy_eV": {"r²SCAN": 532.66, "RPBE": 532.58, "PBEsol": 532.65}, "in_r²SCAN": {"bader_charge_without_and_with_the_hole_e": [-1.09, -0.69], "species'_gain_of_bader_electrons_with_the_hole": 0.94, "correction_for_the_hole's_images_already_included_eV": -0.03}}, {"line": "Pt 4f7/2", "atom": "Pt9", "which_is": "surface Pt bonded to 9 Pt, and to C and W of the species", "atoms_like_it_with_itself": 1, "bond_lengths_ang": {"Pt": "2.68 to 3.13", "species C": [2.2], "species W": [2.64]}, "height_over_the_clean_face's_outermost_heavy_atom_ang": 0.1, "binding_energy_eV": {"r²SCAN": 71.57, "RPBE": 71.5, "PBEsol": 71.48}, "shifts": [{"from": "the substrate's own line", "eV": {"r²SCAN": 0.51, "RPBE": 0.44, "PBEsol": 0.42}, "initial-state_part_in_r²SCAN_eV": 0.2, "final-state_part_in_r²SCAN_eV": 0.31}], "in_r²SCAN": {"bader_charge_without_and_with_the_hole_e": [-0.11, -0.05], "correction_for_the_hole's_images_already_included_eV": 0.0}}, {"line": "Pt 4f7/2", "atom": "Pt10", "which_is": "surface Pt bonded to 9 Pt, and to W of the species", "atoms_like_it_with_itself": 1, "bond_lengths_ang": {"Pt": "2.66 to 3.13", "species W": [2.6]}, "height_over_the_clean_face's_outermost_heavy_atom_ang": 0.0, "binding_energy_eV": {"r²SCAN": 71.32, "RPBE": 71.26, "PBEsol": 71.25}, "shifts": [{"from": "the substrate's own line", "eV": {"r²SCAN": 0.26, "RPBE": 0.2, "PBEsol": 0.18}, "initial-state_part_in_r²SCAN_eV": 0.06, "final-state_part_in_r²SCAN_eV": 0.2}], "in_r²SCAN": {"bader_charge_without_and_with_the_hole_e": [-0.21, -0.14], "correction_for_the_hole's_images_already_included_eV": 0.0}}, {"line": "Pt 4f7/2", "atom": "Pt11", "which_is": "surface Pt bonded to 9 Pt, and to C of the species", "atoms_like_it_with_itself": 5, "bond_lengths_ang": {"Pt": "2.74 to 2.87", "species C": [2.1]}, "height_over_the_clean_face's_outermost_heavy_atom_ang": 0.1, "binding_energy_eV": {"r²SCAN": 71.17, "RPBE": 71.13, "PBEsol": 71.11}, "shifts": [{"from": "the substrate's own line", "eV": {"r²SCAN": 0.11, "RPBE": 0.06, "PBEsol": 0.05}, "initial-state_part_in_r²SCAN_eV": -0.23, "final-state_part_in_r²SCAN_eV": 0.34}], "in_r²SCAN": {"bader_charge_without_and_with_the_hole_e": [0.03, 0.1], "range_of_the_like_atoms'_initial-state_shifts_from_this_one_eV": [-0.01, 0.08], "correction_for_the_hole's_images_already_included_eV": 0.0}}], "agreement_of_the_functionals": {"shifts_whose_sign_they_agree_on": 2, "shifts_whose_sign_they_disagree_on": 0, "other_shifts_within_0.1_eV_of_zero_in_one_or_more": 1, "their_mean_span": "0.07 eV, or 25% of the shifts' mean size"}, "clean_face's_top_atoms'_binding_energies_in_r²SCAN_eV": ["Pt bonded to 9 Pt, 0.0 Å deep: 70.72", "Pt bonded to 12 Pt, 2.3 Å deep: 71.01"], "structure": {"about": "In Å, with z along the outward normal. The atoms with lines are numbered, and the rest of the species and the slab's nearest atoms follow.", "cell_ang": [[11.102, 0.0, 0.0], [-5.551, 9.615, 0.0], [0.0, 0.0, 23.0]], "atoms": ["W1 0.00 0.00 0.00", "C2 2.13 -4.35 -0.70", "O3 2.09 -4.33 0.48", "C4 -1.84 1.05 0.29", "C5 -0.95 -1.71 0.60", "C6 0.12 0.31 2.02", "O7 2.74 -1.32 0.98", "O8 0.21 0.51 3.13", "Pt9 0.84 1.45 -2.04", "Pt10 -0.74 -1.24 -2.17", "Pt11 0.71 -3.55 -2.04", "O -2.66 1.50 0.99", "C 1.00 1.82 0.12", "O 1.51 2.75 0.61", "O -1.47 -2.63 1.04", "C 1.87 -0.93 0.31", "Pt 2.16 -5.98 -1.99", "Pt 3.53 -3.48 -2.00", "Pt -1.99 1.24 -1.84", "Pt 2.07 -1.03 -1.85", "Pt -2.05 -3.56 -2.15", "Pt 2.17 3.78 -2.15", "Pt -0.62 3.73 -2.15", "Pt -2.04 -0.33 -4.38", "Pt -0.61 -2.77 -4.42", "Pt -3.47 -1.14 -2.13", "Pt 3.58 1.30 -2.14", "Pt 2.12 2.05 -4.40", "Pt -0.65 -5.96 -2.14", "Pt 0.74 -0.34 -4.34", "Pt -0.65 2.05 -4.35", "Pt 2.13 -2.72 -4.33", "Pt 0.78 -5.17 -4.39"]}, "run_times": ["the ground state of a slab in VASP, in PBEsol and then RPBE and then r²SCAN (77 atoms): 2,433 s on 16 vCPUs (Intel Xeon).", "a core hole of a slab in VASP, in PBEsol and then RPBE and then r²SCAN, 11 runs (77 atoms): 1,826 to 4,003 s each on 16 vCPUs (AMD EPYC, Intel Xeon)."]}